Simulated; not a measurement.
{"formula": "AgHfO(AsO4)", "space_group": "C2/c", "property": "elastic stiffness", "method": {"name": "r²SCAN, from the stresses under small strains with the atoms relaxed, at 0 K", "program": "dft", "known_error": "In our tests of r²SCAN on semiconductors and insulators without moments, the bulk modulus was typically 6% from the measured one (167 crystals), and the shear modulus 4%, mostly too high (57)."}, "notes": ["The values leave out spin–orbit coupling.", "The remaining notes are on the crystal's structure and ground state.", "r²SCAN puts Cu's and Ag's filled d levels too high, so such a compound's gap is typically 0.8 to 1.5 eV too narrow, and can close."], "caution": "Some of these results are doubtful; see the notes after them.", "values": {"bulk_modulus_GPa": null, "shear_modulus_GPa": null, "young_modulus_GPa": null, "poisson_ratio": null, "elastically_stable": null, "elastic_constants_GPa": null, "density_g_per_cm3": 6.63}, "structure": {"cell": {"a": 7.156, "b": 8.985, "c": 7.628, "beta": 115.67}, "sites": [["Ag", "4e", 0, 0.3226, 0.25], ["Hf", "4a", 0, 0, 0], ["As", "4e", 0, 0.6762, 0.25], ["O", "4e", 0, 0.0709, 0.25], ["O", "8f", 0.0878, 0.2169, 0.6196], ["O", "8f", 0.1858, 0.4387, 0.9025]], "relaxed_in": "r²SCAN", "starting_structure": "a calculated one from the Alexandria database"}, "ground_state": {"method": "r²SCAN", "program": "dft", "energy_above_hull_meV_per_atom": 22, "magnetic_order": "none"}, "notes_on_the_results": {"notes": ["A strain of about 1% moves atoms by up to 0.18 Å, too far for the stresses to be taken as linear in it, so there are no reliable elastic constants. The crystal is very soft along that motion, or unstable. Atoms of the site O3, counting that element's sites in the structure's order, move furthest, one of them roughly along [011], under the strain ε₅ = −1.5%, ε₆ = +1.5% (x along a and y in the plane of a and b).", "A linear fit to the stresses all the same gives, in GPa, C₁₁ = 86.5, C₁₂ = 74.0, C₁₃ = 41.4, C₂₂ = 225, C₂₃ = 87.9, C₃₃ = 167, C₄₄ = 1.1, C₅₅ = 66.7, C₆₆ = 22.2, C₁₅ = 24.6, C₂₅ = 8.0, C₃₅ = −24.2, C₄₆ = −12.0 (atoms relaxed under strains of about 1%, x along a and y in the plane of a and b). By those the crystal would be mechanically unstable, but such a fit can't show that it is. These numbers may be far off, and don't count as results."]}, "run_times": {"this_property": ["r²SCAN relaxation in a fixed cell for the elastic constants, 8 runs (16 atoms, 100 k-points): from 15 s (5 steps) to 41 s (8 steps) on 16 vCPUs (AMD EPYC), summing to 3.5 min."]}}